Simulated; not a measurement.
{"formula": "CaMg2MnH8", "space_group": "P-3m1", "property": "magnetic ground state among collinear orders", "method": {"name": "r²SCAN", "program": "dft", "known_error": "On insulators without a U in our tests, it told rightly whether a magnet has a net moment or is an antiferromagnet in 124 of 135, missed measured ordered moments by 0.4 μB on average, and gave an order to 9 of 22 that really have none. Its competing phases and elements may have used any of our builds. Put on one zero, their energies agreed within 0.13 meV per atom in nine of ten, but about one magnetic run in fifty ended in another state."}, "notes": ["The moments are spins alone, and a site's is that within a sphere whose radius is about 0.4 of its atom's shortest bond."], "caution": "Some of these results are doubtful; see the notes after them.", "structure": {"cell": {"a": 4.523, "c": 6.156}, "sites": [["Ca", "1a", 0, 0, 0], ["Mg", "2d", "1/3", "2/3", 0.3685], ["Mn", "1b", 0, 0, 0.5], ["H", "2d", "1/3", "2/3", 0.063], ["H", "6i", 0.168, 0.832, 0.6496]], "relaxed_in": "r²SCAN", "starting_structure": "a calculated one, made by putting other elements into a structure from the Materials Project or the Crystallography Open Database and relaxing it with the learned potential PET-OMat"}, "values": {"magnetic_order": "antiferromagnetic", "kind_of_order_is_decided_in_this_method": false, "net_moment_μB_per_formula_unit": 0.0, "site_moments_μB": {"Mn": [0.74, -0.74]}, "list_of_orders": [{"order": "the ground state's order (spins opposed in none of the Mn–Mn pairs at 4.52 Å and all at 6.16 Å)", "energy_meV_per_magnetic_atom": -0.9}, {"order": "parallel spins", "energy_meV_per_magnetic_atom": 0}, {"order": "spins opposed in 2/3 of the Mn–Mn pairs at 4.52 Å and all at 6.16 Å", "energy_meV_per_magnetic_atom": 3.6}, {"order": "spins opposed in 2/3 of the Mn–Mn pairs at 4.52 Å and half at 6.16 Å", "energy_meV_per_magnetic_atom": 4.3}]}, "ground_state": {"method": "r²SCAN", "program": "dft", "energy_above_hull_meV_per_atom": 26}, "notes_on_the_results": {"notes": ["By their coarse meshes of k-points, the list's energies can be several meV off.", "The magnetic order is undecided, since the lowest states are too close to rank with confidence. One of them has a net moment of 1.0 μB per formula unit, and the values are for another. Spins are parallel out to 4.52 Å, and opposed in all of the Mn–Mn pairs at 6.16 Å and in all at 7.64 Å. The spins form alternating (001) layers, 6.2 Å apart.", "This is the lowest state found from ten collinear starts. The list's distances and energies, per Mn, are from rougher runs with fewer k-points, on the structure relaxed from parallel spins. With the full k-points, and relaxed only where that promised a gain, this state lies 0.9 meV per Mn below parallel spins. Relaxing this order promised next to no gain, so its structure is the one to which the parallel start relaxed. The gap depends on the order: in r²SCAN and on the same k-points, another state, with a net moment of 1.0 μB per formula unit, has a gap that is 0.23 eV narrower. The list leaves out further states, from +5.1 up.", "Without a U, the gap in r²SCAN of a compound with moments on an open d shell can be several times too narrow."]}}